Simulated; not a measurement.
{"formula": "Ba4Zn3Ga2", "space_group": "C2/m", "property": "electric field gradients and quadrupole couplings", "method": {"name": "r²SCAN", "program": "dft", "known_error": "In our tests on 74 crystals, none a known magnet or with a U, 83 quadrupole couplings lay typically 10% from the measured ones, but small ones can be far off, and in four salts with nearly degenerate d orbitals Fe's Mössbauer splittings were mostly 1.6 to 3 times too large."}, "notes": ["The gradients are for atoms at rest. Vzz is the tensor's principal value of largest size. A coupling is the size of eQVzz/h, for the isotope's tabulated quadrupole moment Q (Stone, IAEA, INDC(NDS)-0833, 2021). A site's number counts its element's sites in the structure's order."], "caution": "Some of these results are doubtful; see the notes after them.", "structure": {"cell": {"a": 17.402, "b": 4.262, "c": 7.959, "beta": 107.24}, "sites": [["Ba", "4i", 0.2406, 0, 0.2029], ["Ba", "4i", 0.4209, 0, 0.601], ["Zn", "2a", 0, 0, 0], ["Zn", "4i", 0.0841, 0, 0.7731], ["Ga", "4i", 0.4135, 0, 0.0329]], "relaxed_in": "r²SCAN", "starting_structure": "a calculated one from the Alexandria database"}, "values": {"sites": {"Ba1": {"Vzz_1e21_V_per_m2": 9.6, "asymmetry": 0.13, "isotope": "137Ba", "quadrupole_coupling_size_MHz": 54.8, "highest_NQR_line_MHz": 27.5}, "Ba2": {"Vzz_1e21_V_per_m2": 8.28, "asymmetry": 0.67, "isotope": "137Ba", "quadrupole_coupling_size_MHz": 47.2, "highest_NQR_line_MHz": 25.3}, "Zn1": {"Vzz_1e21_V_per_m2": 4.65, "asymmetry": 0.22, "isotope": "67Zn", "quadrupole_coupling_size_MHz": 13.7, "highest_NQR_line_MHz": 4.07}, "Zn2": {"Vzz_1e21_V_per_m2": 3.69, "asymmetry": 0.28, "isotope": "67Zn", "quadrupole_coupling_size_MHz": 10.9, "highest_NQR_line_MHz": 3.22}, "Ga": {"Vzz_1e21_V_per_m2": 4.72, "asymmetry": 0.02, "Vzz_axis": "at 67° to its shortest bond (to Zn)", "isotope": "69Ga", "quadrupole_coupling_size_MHz": 19.5, "highest_NQR_line_MHz": 9.75}}}, "ground_state": {"method": "r²SCAN", "program": "dft", "energy_above_hull_meV_per_atom": 76, "magnetic_order": "antiferromagnetic"}, "notes_on_the_results": {"notes": ["By Löwdin's projections, Ga's p orbital along the axis of Vzz holds 0.81 electrons, and the two across it 0.98 each on average. These counts move charge from anions to cations, so they compare only between sites with like neighbours, and to about 0.03 electron. In our tests an imbalance of under 0.2 electron followed the gradient poorly.", "At Ba1, Ba2, Zn1 and Zn2, a coarser mesh of k-points may change the gradient by up to a quarter, or by 0.04 × 10²¹ V/m² where it is small.", "The remaining notes are on the crystal's structure and ground state.", "Each spin is spread over several atoms or lies between them. The spin density's absolute value adds up to 1.29 μB per formula unit, and the moments within atomic spheres, without their signs, to 0.16. The state that counts as parallel spins has a net moment of 0.60 μB per formula unit, though part of that state's own spin density is opposed, so that its absolute value adds up to 0.87. DFT often gives a metal weak moments that the real one lacks, so this one's may not be real."]}, "run_times": {"this_property": ["r²SCAN single point with electric field gradients, 2 runs (18 atoms, spin-polarised): 4.7 min (336 k-points) and 13 min (168 k-points) on 16 vCPUs (Intel Xeon).", "r²SCAN single point with electric field gradients (18 atoms, 336 k-points, spin-polarised): 23 min on 32 vCPUs (Intel Xeon).", "r²SCAN single point with electric field gradients (18 atoms, 168 k-points, spin-polarised): 40 min on 4 vCPUs (Intel Xeon).", "r²SCAN single point (18 atoms, 196 k-points, spin-polarised): 56 min on 4 vCPUs (Intel Xeon).", "r²SCAN single point (18 atoms, 196 k-points, spin-polarised): 4.8 min on 32 vCPUs (Intel Xeon).", "Together these used 26 vCPU-hours."]}}